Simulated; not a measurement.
{"what": "The least recoil energy that knocks Mo off a surface, as in sputtering and in the ion step of plasma atomic layer etching", "surface": "a monolayer of MoS₂, then modified (S replaced by 2 O: 12 in the cell, or 8.6 per nm²)", "kick": "It's given to the Mo atom, along the outward normal.", "series": "Other records change the material, its ending, the modifier, its coverage, the kicked atoms or the angle.", "method": "Born–Oppenheimer molecular dynamics in plane-wave PAW DFT, with r²SCAN in VASP, a cutoff of 400 eV and no dipole correction. It has Γ alone, Gaussian smearing of 0.08 eV, whose free energy it follows, and the PAW files Mo, O and S.", "search": "The kicked atoms are given one common velocity, and the rest start still, at 0 K. Velocity Verlet moves them on VASP's forces, with no thermostat and a time step that keeps each move under about 0.1 Å. As bonds stretch, the electrons are solved again from spin-polarised starts, and a lower state is taken. A trial near the threshold then goes back to about where that state became the lower. The energy that it still gains is added to the outward motion of the kicked atoms and their ligands. A trial ends once the leading atom has turned back, or has come clear, with whatever it carries, by 2.5 Å more than the covalent radii's sum and at least 4 Å, or by 0.8 Å less once it's over the whole slab and pulled by under 0.2 eV/Å. One that does neither in 1.6 ps or 700 steps, or that nears the slab's next image, counts as not leaving. One that is clear counts as leaving if it has energy to spare. That is its kinetic energy along the normal, less the binding that remains and the numerical drift of the total energy, of which a hot molecule, or one with atoms that weren't kicked, is charged only its rise's share. The binding comes from the slab and the fragment calculated apart, each neutral and as it stands. Kicks are tried until one that takes it off and one that doesn't lie within 6%. That assumes that a stronger kick never does less, which can fail where the atom runs into others or can take them with it. Where that seemed likely, a weaker kick was tried too.", "limits": "This is one site and one direction, and counts only the first flight. What leaves is taken to be neutral, and the electrons stay in their lowest state that was found. Their total spin is free to change, which a real flight may be too quick for, and would then cost more. There are no vibrations, which would spread the threshold, and no spin–orbit coupling, which would lower it for a heavy open-shell atom. It isn't the ion energy at which sputtering begins, since an ion passes on only part of its energy, and that has to be turned outwards.", "check_against_measurements": "Three thresholds in r²SCAN were checked against electron-beam damage. A threshold's largest part is the energy to free an atom, which was checked by 24 elements' cohesive energies, without zero-point or spin–orbit terms. In r²SCAN those are a mean of 0.36 eV (6%) off, and the differences between elements 0.51 eV (25%), of which 94% have the right sign. The three thresholds meet the marks that were set beforehand, and those differences miss theirs, of 20%. Neither check has a surface of this sort, so it's unchecked.", "slab": "Mo₁₆O₂₄S₂₀, over 140 Å². The sheet has the bulk crystal's lattice, and hangs free. The modified layer is the lowest, in r²SCAN+rVV10 in our DFT code, of those that learned potentials proposed after 24,280 trial structures. A plasma leaves a layer that is less ordered, and often thicker. Its lattice is r²SCAN+rVV10's, from our DFT code. Its free atoms were relaxed in r²SCAN in VASP, to a largest force of 0.04 eV/Å.", "threshold_in_r²SCAN": {"eV": 14.6, "between_eV": [14.2, 14.98], "found": "as the middle of those two kicks, to within 2.7%", "the_Mo_leaves_just_above_it_as": "MoO₃"}, "the_kicked_atoms": {"about": "In r²SCAN, before the kick. Bonds are judged by distance, up to 1.25 times the covalent radii's sum, but none is counted between a compound's cations, and only one for an H on a non-metal. Bader's charges scatter by about 0.1 e between like atoms.", "kicked_mass_Da": 96.0, "depth_of_the_Mo_under_the_highest_atom_Å": 3.56, "bonds_to_the_rest_Å": {"Mo–S": [2.42, 2.46, 2.51], "Mo–O": [1.95, 1.99, 2.03, 2.23]}, "in_the_way": "Going straight, a kicked Mo would pass 1.49 Å from O 36. They're 1.99 Å apart at rest, and their covalent radii sum to 2.20. That atom is carried off too.", "Bader_charges_e": {"the_kicked_Mo": 1.79, "mean_of_the_atoms_that_hold_it": {"O": -0.85, "S": -0.54}}, "the_slab's_gap_on_these_k_points_eV": 0.8}, "frozen_removal_energy": {"about": "The energy to take the kicked atoms far away with every atom frozen, theirs and the slab's, as single points on the r²SCAN structure. The slab and the free atoms are each neutral, and each the lowest that a few starting spins led to. The other methods start from r²SCAN's electronic states, and only rVV10 has long-range dispersion. Nothing relaxes, so it's more than a desorption energy.", "eV": {"r²SCAN": 15.19, "r²SCAN+rVV10": 15.51, "PBEsol": 16.43, "RPBE": 13.98, "HSE06": 15.27}, "the_methods": "agree that it costs energy", "spread_eV": 2.44, "spread_%_of_r²SCAN's": 16.1, "moments_in_r²SCAN_μB": {"free Mo": 6, "the slab that is left": 2.0}}, "trials_in_r²SCAN": [{"kick_eV": 12.07, "outcome": "the Mo turned back", "after_fs": 188, "steps_calculated": 79, "highest_rise_Å": 3.41, "gained_by_changes_of_spin_state_eV": 0.08, "drift_of_the_total_energy_%_of_the_kick": 1.0}, {"kick_eV": 14.2, "outcome": "the Mo turned back", "after_fs": 719, "steps_calculated": 310, "highest_rise_Å": 7.05, "gained_by_changes_of_spin_state_eV": 0.13, "drift_of_the_total_energy_%_of_the_kick": -0.4}, {"kick_eV": 14.98, "outcome": "MoO₃ leaves", "after_fs": 350, "steps_calculated": 150, "highest_rise_Å": 6.72, "kinetic_energy_along_the_normal_eV": 1.19, "binding_that_remains_eV": 0.02, "spare_eV": 1.06, "gained_by_changes_of_spin_state_eV": 0.06, "drift_of_the_total_energy_%_of_the_kick": 1.5}, {"kick_eV": 21.56, "outcome": "MoO₂ leaves", "after_fs": 142, "steps_calculated": 88, "highest_rise_Å": 5.84, "kinetic_energy_along_the_normal_eV": 7.24, "binding_that_remains_eV": 0.19, "spare_eV": 6.98, "gained_by_changes_of_spin_state_eV": 0.01, "drift_of_the_total_energy_%_of_the_kick": 0.5}], "the_slowest_flight_that_left": {"about": "In r²SCAN, after the kick of 14.98 eV. The rise, the kinetic energy and the pull are along the normal, for the centre of mass of the kicked atoms with any ligands that hung on them, less any that have broken away. Their moment is that within the PAW spheres, which hold only part of it.", "columns": ["fs", "rise_Å", "kinetic_energy_eV", "the_cell's_potential_energy_eV", "pull_back_eV_per_Å", "moment_μB"], "rows": [[9.75, 0.52, 12.31, 2.27, 8.7, 0.0], [21.55, 1.05, 8.65, 3.3, 3.23, 0.79], [34.73, 1.59, 8.13, 5.2, 0.69, 1.11], [46.04, 2.03, 7.18, 5.66, 3.88, 0.85], [61.47, 2.56, 4.71, 8.0, 4.38, 0.8], [79.39, 3.04, 2.44, 10.14, 5.1, 1.2], [107.46, 3.52, 0.98, 9.87, 0.47, 0.31], [145.83, 4.01, 0.82, 10.99, -3.99, 0.39], [175.39, 4.51, 1.09, 8.95, 2.21, 0.0], [215.72, 5.0, 0.12, 9.35, -1.9, 0.0], [260.43, 5.55, 1.52, 10.42, -8.27, 0.0], [282.56, 6.02, 1.46, 10.21, 6.67, 0.0], [334.46, 6.5, 0.29, 10.8, -9.71, 0.05]], "as_MoO₃_comes_clear": {"angle_from_the_normal_deg": 18, "kinetic_energy_of_its_sideways_motion_eV": 0.12, "kinetic_energy_of_its_rotation_and_vibration_eV": 0.49, "kinetic_energy_of_the_slab_eV": 1.62, "largest_move_of_an_atom_of_the_slab_Å": 1.3}}, "least_energy_of_a_particle_that_could_give_the_kick": {"about": "By the kinematics of one elastic head-on collision, from the r²SCAN threshold. They hold only for one direct hit from behind the atom, as by an electron that has crossed a thin foil, and aren't thresholds for a plasma's ions.", "an_ion_eV": {"He": 94.9, "Ne": 25.4, "Ar": 17.6, "Kr": 14.7, "Xe": 15.0}, "an_electron_keV": 445.0}, "tests_of_the_method": {"The frozen removal energy in r²SCAN on a shifted 2×2 mesh": {"eV": 15.23, "difference_eV": 0.04, "difference_%": 0.3}}, "structure": {"about": "In Å, with atoms counted from 0.", "cell": [[12.693, 0.0, 0.0], [-6.346, 10.992, 0.0], [0.0, 0.0, 19.3]], "symbols": ["S", "S", "S", "S", "S", "S", "S", "S", "S", "S", "S", "S", "S", "S", "S", "S", "Mo", "Mo", "O", "O", "O", "Mo", "Mo", "Mo", "Mo", "Mo", "Mo", "S", "S", "O", "O", "O", "O", "O", "O", "O", "O", "O", "S", "Mo", "Mo", "Mo", "Mo", "Mo", "Mo", "S", "O", "O", "O", "O", "O", "O", "O", "O", "Mo", "Mo", "O", "O", "O", "O"], "positions": [[1.522, 0.88, 1.935], [-0.145, 3.657, 2.063], [-1.631, 6.384, 2.021], [-3.201, 9.234, 2.207], [4.732, 0.845, 1.901], [3.128, 3.658, 1.769], [1.57, 6.398, 1.686], [0.045, 9.186, 1.839], [7.946, 0.908, 1.991], [6.392, 3.676, 1.821], [4.842, 6.468, 1.81], [3.206, 9.172, 1.978], [11.066, 0.737, 2.282], [9.514, 3.688, 2.285], [7.934, 6.422, 2.209], [6.297, 9.201, 2.292], [3.13, 1.879, 3.4], [1.607, 4.645, 3.364], [1.682, 1.247, 4.67], [4.515, 6.241, 4.519], [0.735, 4.926, 7.033], [-4.813, 10.378, 3.847], [0.104, 7.341, 3.367], [-1.448, 10.005, 3.549], [3.108, 7.196, 3.328], [6.148, 7.147, 3.731], [4.63, 9.687, 3.946], [-3.196, 9.261, 6.469], [-1.65, 11.938, 5.021], [-2.344, 8.883, 5.072], [2.966, 8.719, 4.637], [8.002, 8.284, 4.23], [0.158, 9.08, 4.568], [-4.19, 10.209, 5.87], [-3.731, 8.01, 6.865], [-2.26, 9.934, 7.291], [5.666, 8.557, 5.048], [-0.346, -0.027, 4.686], [3.183, 3.746, 4.937], [0.105, 1.775, 3.62], [-1.421, 4.68, 3.91], [6.221, 1.858, 3.423], [4.702, 4.564, 3.312], [9.137, 1.884, 3.881], [7.645, 4.507, 3.714], [-0.159, 3.975, 6.492], [0.322, 3.808, 4.77], [6.069, 3.59, 4.548], [11.028, 2.599, 4.286], [9.547, 0.008, 4.446], [-1.488, 4.513, 6.08], [-0.175, 2.638, 6.951], [8.701, 3.293, 5.001], [9.448, 5.517, 4.297], [-2.978, 7.398, 3.813], [1.573, 9.995, 3.566], [1.161, 11.933, 4.65], [7.119, 5.965, 4.933], [-1.191, 6.593, 4.675], [1.59, 6.386, 4.444]], "held_atoms": [], "kicked_atoms": [25], "direction_of_the_kick": [0, 0, 1], "moves_of_over_0.2_Å_by_the_end_of_the_trial_at_14.98_eV": {"S 0": [-0.09, 0.04, 0.52], "S 1": [0.06, 0.02, 0.57], "S 2": [0.12, 0.01, 0.46], "S 3": [-0.07, 0.06, 0.54], "S 4": [-0.11, 0.03, 0.38], "S 5": [-0.08, 0.07, 0.43], "S 6": [-0.07, 0.02, 0.48], "S 7": [-0.1, -0.04, 0.32], "S 8": [-0.02, 0.15, 0.25], "S 10": [-0.09, 0.16, 0.41], "S 11": [-0.11, 0.11, 0.23], "S 12": [0.02, 0.05, 0.47], "S 13": [0.16, 0.06, 0.29], "S 14": [0.12, 0.09, 0.32], "S 15": [0.11, -0.18, 0.54], "Mo 16": [-0.02, 0.07, 0.45], "Mo 17": [0.04, 0.11, 0.57], "O 18": [-0.03, 0.0, 0.45], "O 19": [2.24, -0.59, 4.29], "O 20": [-0.18, 0.12, 0.58], "Mo 21": [-0.07, -0.09, 0.54], "Mo 22": [-0.03, 0.11, 0.46], "Mo 23": [0.03, 0.08, 0.4], "Mo 24": [0.0, 0.15, 0.33], "Mo 25": [-0.24, -1.25, 6.72], "Mo 26": [0.21, 0.08, 0.32], "S 27": [0.06, 0.01, 0.4], "S 28": [0.07, 0.1, 0.37], "O 29": [0.06, 0.06, 0.5], "O 30": [0.79, -0.36, 0.46], "O 31": [0.08, -0.2, 0.59], "O 32": [0.05, 0.19, 0.29], "O 33": [0.04, -0.02, 0.37], "O 34": [0.15, -0.04, 0.29], "O 35": [-0.2, 0.13, 0.51], "O 36": [-0.63, -1.46, 5.94], "O 37": [0.09, -0.89, 0.94], "S 38": [0.22, 0.28, 0.42], "Mo 39": [0.0, 0.11, 0.54], "Mo 40": [0.0, 0.11, 0.46], "Mo 41": [-0.05, 0.11, 0.19], "Mo 42": [-0.01, 0.13, 0.21], "Mo 43": [0.06, 0.0, 0.26], "S 45": [-0.11, 0.1, 0.51], "O 46": [0.03, 0.1, 0.59], "O 47": [0.04, 0.21, 0.13], "O 48": [0.03, -0.07, 0.52], "O 49": [-0.06, -0.16, 0.24], "O 50": [-0.1, 0.09, 0.43], "O 51": [-0.21, 0.13, 0.58], "O 52": [0.01, 0.09, 0.22], "O 53": [-0.08, 0.09, 0.31], "Mo 54": [-0.05, 0.12, 0.47], "Mo 55": [-0.12, 0.25, 0.19], "O 56": [-0.02, 0.13, 0.23], "O 57": [-1.36, -0.77, 7.0], "O 58": [-0.03, 0.08, 0.49], "O 59": [0.02, 0.16, 0.48]}}, "run_times": ["r²SCAN relaxation in VASP (60 atoms): 1,520 s on 16 vCPUs (AMD EPYC).", "single point in VASP (r²SCAN), 6 runs (56 to 60 atoms): 104 to 988 s each on 16 vCPUs (AMD EPYC).", "single points of a free atom or molecule in VASP, in several spin states (r²SCAN), 3 runs (1 to 4 atoms): 126 to 260 s each on 16 vCPUs (AMD EPYC, Intel Xeon).", "a leg of a r²SCAN trajectory in VASP, 35 runs (60 atoms): 1,543 to 5,856 s each on 16 vCPUs (AMD EPYC, Intel Xeon).", "single points in VASP (r²SCAN, r²SCAN+rVV10, PBEsol, RPBE), 2 runs (59 to 60 atoms): 237 to 647 s each on 16 vCPUs (AMD EPYC).", "single points of a free atom or molecule in VASP, in several spin states (r²SCAN, r²SCAN+rVV10, PBEsol, RPBE) (1 atoms): 277 s on 16 vCPUs (AMD EPYC).", "r²SCAN single point in VASP, with Bader's charges by critic2 (60 atoms): 157 s on 16 vCPUs (AMD EPYC).", "single points in VASP (r²SCAN, HSE06), 2 runs (59 to 60 atoms): 492 to 4,585 s each on 16 vCPUs (AMD EPYC).", "single points of a free atom or molecule in VASP, in several spin states (r²SCAN, HSE06) (1 atoms): 234 s on 16 vCPUs (AMD EPYC)."]}